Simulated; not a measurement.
{"formula": "Rb2As2Se3S", "space_group": "P1", "property": "relaxed structure and formation energy", "method": {"name": "r²SCAN+rVV10", "program": "dft"}, "notes": ["DFT took every step of the relaxation. No distortion of lower symmetry was looked for, except any that an order of spins or orbitals brings, so the crystal may be unstable against one.", "The hull is built from a list of measured and predicted phases of these elements, in the same method. Most of those were relaxed by a learned potential and then loosely by DFT, which in a few left the potential's cell as it was.", "A label such as Rb1 counts that element's sites, in the structure's order.", "The formation energy is relative to bcc Rb, grey As, trigonal Se and orthorhombic S₈.", "Our list of phases has no other structure of this formula, so none was compared.", "The gap in r²SCAN+rVV10 is typically 20 to 30% too narrow, by our tests."], "caution": "Some of these results are doubtful; see the notes after them.", "values": {"formation_energy_eV_per_atom": -0.704, "energy_above_hull_meV_per_atom": 29, "cohesive_energy_eV_per_atom": 3.07, "band_gap_eV": 1.71, "gap_is_direct": false, "least_direct_gap_eV": 1.98, "density_g_per_cm3": 3.81, "volume_Å3_per_atom": 32.13, "magnetic_order": "none", "dimensions_of_bonding": 3, "is_polar": true, "nearest_neighbours_Å": {"As–S": 2.17, "As–Se": 2.36, "Rb–S": 3.28}, "neighbours": {"Rb1": "1 S at 3.30 Å, 5 Se at 3.36 to 3.73 Å and 2 As at 3.58 and 3.73 Å [2 more As at 4.25 to 4.29 Å]", "Rb2": "2 S at 3.28 and 3.33 Å, 4 Se at 3.47 to 3.61 Å and 1 As at 3.79 Å [1 more As at 4.09 Å]", "As1": "3 Se (1 at 2.36, 1 at 2.39 and 1 at 2.50 Å) and 2 Rb at 3.73 and 3.79 Å", "As2": "1 S at 2.17 Å, 2 Se at 2.45 and 2.73 Å and 1 Rb at 3.58 Å", "Se1": "2 As at 2.45 and 2.50 Å (91° apart) and 3 Rb (1 at 3.47, 1 at 3.48 and 1 at 3.73 Å)", "Se2": "1 As at 2.36 Å and 3 Rb (1 at 3.36, 1 at 3.40 and 1 at 3.61 Å)", "Se3": "2 As at 2.39 and 2.73 Å (87° apart) and 3 Rb (1 at 3.45, 1 at 3.51 and 1 at 3.58 Å)", "S": "1 As at 2.17 Å and 3 Rb (1 at 3.28, 1 at 3.30 and 1 at 3.33 Å)"}, "lowest_mixture_of_other_formulas": [{"formula": "RbAs2Se3", "space_group": "Pnma", "share_of_atoms": 0.375, "formation_energy_eV_per_atom": -0.526, "structure_is_by_analogy": true}, {"formula": "RbAsSe2", "space_group": "C2/c", "share_of_atoms": 0.375, "formation_energy_eV_per_atom": -0.716, "structure_is_from": "the Materials Project"}, {"formula": "Rb3AsS4", "space_group": "Pnma", "share_of_atoms": 0.25, "formation_energy_eV_per_atom": -1.069, "structure_is_from": "Alexandria"}], "energy_above_that_mixture_meV_per_atom": 29}, "structure": {"cell": {"a": 6.496, "b": 6.798, "c": 6.767, "alpha": 113.93, "beta": 101.28, "gamma": 99.97}, "sites": [["Rb", "1a", 0, 0, 0], ["Rb", "1a", 0.4006, 0.4018, 0.7385], ["As", "1a", 0.6512, -0.0623, 0.4577], ["As", "1a", 0.8031, 0.4357, 0.351], ["Se", "1a", 0.4551, 0.5306, 0.3003], ["Se", "1a", 0.5216, -0.014, 0.1338], ["Se", "1a", 0.9984, 0.8665, 0.4499], ["S", "1a", 0.8956, 0.4554, 0.6857]], "relaxed_in": "r²SCAN+rVV10", "before_relaxation": {"source": "a calculated one from the Open Quantum Materials Database", "space_group": "P1", "cell": {"a": 6.86, "b": 6.912, "c": 7.018, "alpha": 109, "beta": 100.21, "gamma": 106.43}, "sites": [["Rb", "1a", 0, 0, 0], ["Rb", "1a", 0.3168, 0.5108, 0.6968], ["As", "1a", 0.6014, 0.0109, 0.4131], ["As", "1a", 0.7352, 0.513, 0.3089], ["Se", "1a", 0.3993, 0.5758, 0.2343], ["Se", "1a", 0.5338, 0.0635, 0.086], ["Se", "1a", 0.9424, 0.9726, 0.4801], ["S", "1a", 0.786, 0.4756, 0.6155]]}}, "notes_on_the_results": {"notes": ["The crystal's relaxation moved far from the starting structure.", "Through its 3 Se, As1 shares an edge with 1 As. Through its 2 Se and 1 S, As2 shares an edge with 1 As. That count leaves out Rb.", "No moments survive from a start with parallel spins.", "The band gap is indirect, from a point near k = (0.1, −0.15, 0.06) to the zone-boundary point k = (0.5, 0.5, −0.5). The least direct gap lies at a point near k = (−0.52, 0.26, 0.33). Here k is in the reciprocal axes of the conventional cell."], "on_the_method": {"known_error": "On compounds with a large volume per atom in our tests, it missed measured formation enthalpies by 0.06 eV per atom and volumes by 1.7% on average. Its competing phases and elements may have used any of our builds. Put on one zero, their energies agreed within 0.13 meV per atom in nine of ten, but about one magnetic run in fifty ended in another state."}}, "run_times": {"relaxation_and_ground_state": ["The learned potential PET-MAD, first guess at the structure, which DFT may not use (8 atoms): 14 s on 4 vCPUs (AMD EPYC).", "r²SCAN+rVV10 single point, 2 runs (8 atoms, 36 k-points, spin-polarised): 27 to 30 s each on 4 vCPUs (Intel Xeon).", "r²SCAN+rVV10 single point, 2 runs (8 atoms, 180 k-points): 11 to 22 s each on 16 vCPUs.", "r²SCAN+rVV10 relaxation, 4 runs (8 atoms): from 6 s (3×3×3 k-mesh, 2 steps) to 28 s (3×3×3 k-mesh, 10 steps) on 16 vCPUs (Intel Xeon), summing to 76 s.", "r²SCAN+rVV10 single point with band energies, 2 runs (8 atoms, 48 k-points): 10 s (bands at 52 k-points) and 17 s (bands at 155 k-points) on 16 vCPUs (Intel Xeon).", "r²SCAN+rVV10 single point with band energies (8 atoms, 48 k-points, bands at 15 k-points): 16 s on 4 vCPUs (Intel Xeon).", "Together these used 42 vCPU-minutes."]}}